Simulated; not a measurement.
{"formula": "LiTl2RhBr6", "space_group": "P-3m1", "property": "lattice thermal conductivity", "of": {"temperature_K": 300}, "method": {"name": "the phonons' Boltzmann equation by relaxation times, with three-phonon and isotope scattering, and wave-like tunnelling between branches, on forces from r²SCAN+rVV10", "program": "The DFT code and phono3py 4.13, with our own scripts for the force constants", "known_error": "In our tests near 300 K, some in PBEsol, crystals that were too anharmonic for this method or had imaginary modes came out at 0.3 to 4 times the measured value."}, "notes": ["The crystal is taken as perfectly ordered, and any mixing of its elements on one kind of site, as in a solid solution, would usually lower the conductivity, and greatly if their masses differ widely.", "Wavevectors q are in the reciprocal axes of the conventional cell.", "The vibrations are calculated without spin–orbit coupling, which can shift them with such heavy atoms.", "The remaining notes are on the crystal's structure and ground state.", "In our tests on compounds of Rh, Ir, Pd, Pt or Au with oxygen or a halogen, the gap in r²SCAN+rVV10 was typically 30 to 50% narrower than HSE06's, which may itself be too wide.", "With spin–orbit coupling a gap in r²SCAN+rVV10 is usually too narrow, so it needn't be nearer the real one than the gap without."], "caution": "Some of these results are doubtful; see the notes after them.", "structure": {"cell": {"a": 7.174, "c": 6.245}, "sites": [["Li", "1a", 0, 0, 0], ["Tl", "2d", "1/3", "2/3", 0.3038], ["Rh", "1b", 0, 0, 0.5], ["Br", "6i", 0.1641, 0.8359, 0.7296]], "relaxed_in": "r²SCAN+rVV10", "starting_structure": "a calculated one, made by putting other elements into a structure from the Materials Project or the Crystallography Open Database and relaxing it with the learned potential PET-OMat"}, "values": {"conductivity_W_per_m_K": null}, "ground_state": {"method": "r²SCAN+rVV10", "program": "dft", "energy_above_hull_meV_per_atom": 4, "magnetic_order": "none"}, "notes_on_the_results": {"notes": ["The conductivity isn't settled, since the fitted force constants give imaginary phonons, among them a long sound wave of 2i cm⁻¹ at q = (0, 0, 1/9) (in the Brillouin zone of P-3m1), moving the atoms mostly perpendicular to c, with 48% of its kinetic energy on Br, 41% on Tl and 10% on Rh, which may be the fit's error or a real instability.", "With the imaginary modes simply left out, phono3py gives 0.36 W/(m K) at 300 K, as a mean over directions, with principal values from 0.28 to 0.52. That is by relaxation times and tunnelling, and without four-phonon scattering. It may be far off, and counts as no value. In our test in DFT, five real crystals with modes of up to 110i cm⁻¹ came out at 0.3 to 1.9 times their measured conductivities.", "In its harmonic spectrum, by frozen waves, a mode at Γ or on the zone's boundary is too soft, beside the calculation's noise, to be sure of its frequency or that it's real."]}, "run_times": {"this_property": ["Drawing of randomly displaced supercells: 2 s on 4 vCPUs (AMD EPYC).", "r²SCAN+rVV10 single point, 100 runs: from 4 s (30 atoms, 2×2×2 k-mesh) to 70 s (50 atoms, 9 k-points) on 16 vCPUs, summing to 24 min.", "r²SCAN DFPT permittivity and Born charges with their ground state (10 atoms, 80 k-points, further k-points of its own for the field's response): 11 s on 16 vCPUs (Intel Xeon).", "phono3py, harmonic phonons, after a fit of force constants to given forces (10 atoms, 891 q-points): 24 s on 16 vCPUs (AMD EPYC).", "phono3py, phonon Boltzmann transport by relaxation times with three-phonon scattering, after a fit of force constants to given forces (10 atoms, 891 q-points): 98 s on 16 vCPUs (AMD EPYC).", "Together these used 6.9 vCPU-hours."]}}